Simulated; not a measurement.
{"formula": "RbBiF4", "space_group": "Pmmn", "property": "effective masses", "method": {"name": "r²SCAN without spin–orbit coupling or phonons, as the bare bands' conductivity masses, averaged over each edge's carriers at 300 K", "program": "The DFT code and BoltzTraP2 26.3.1"}, "notes": ["A carrier's mass is the harmonic mean over directions.", "The distance to the next band is the least at one k-point, among the states within 0.1 eV of the edge.", "Spin–orbit coupling on its heavy atoms can change the masses markedly.", "Spin–orbit coupling splits a degenerate valence top, and can make the holes' density-of-states mass lighter.", "Values are capped at 50 mₑ. A heavier mass is only rough, and the interpolation's noise can make it far too light.", "Coordinates of k are in the reciprocal axes of the conventional cell.", "The remaining notes are on the crystal's structure and ground state.", "Without spin–orbit coupling, the gap in r²SCAN of a compound of Pb, Bi or Po can be far wider than the real one, as it is in PbTe and Bi₂Te₃.", "With spin–orbit coupling a gap in r²SCAN is usually too narrow, so it needn't be nearer the real one than the gap without."], "caution": "Some of these results are doubtful; see the notes after them.", "values": {"electron_mass_mₑ": 1.7, "electron_masses_by_direction_mₑ": {"along a": 1.0, "along b": 1.6, "along c": 6.2}, "electron_density_of_states_mass_mₑ": 4.1, "effective_density_of_conduction_states_at_300_K_per_cm3": 2.1e+20, "conduction_bottom_at": "near k = (0.46, 0, 0.5)", "distance_to_the_next_conduction_band_eV": 0.0, "hole_mass_mₑ": 3.5, "hole_masses_by_direction_mₑ": {"along a": 1.8, "along b": 3.6, "along c": "over 50"}, "hole_density_of_states_mass_mₑ": 8.0, "effective_density_of_valence_states_at_300_K_per_cm3": 5.6e+20, "valence_top_at": "zone-boundary point k = (0.5, 0.5, 0)", "distance_to_the_next_valence_band_eV": 0.0}, "structure": {"origin_choice": 2, "cell": {"a": 4.121, "b": 6.247, "c": 8.47}, "sites": [["Rb", "2a", 0.25, 0.25, 0.1236], ["Bi", "2a", 0.25, 0.25, 0.6235], ["F", "4e", 0.25, 0.0376, 0.8234], ["F", "4e", 0.25, 0.5423, 0.3967]], "relaxed_in": "r²SCAN", "starting_structure": "a calculated one from the Alexandria database"}, "ground_state": {"method": "r²SCAN", "program": "dft", "energy_above_hull_meV_per_atom": 19, "magnetic_order": "none"}, "notes_on_the_results": {"notes": ["Holes, whose edge lies at the zone-boundary point k = (0.5, 0.5, 0): 1.76 mₑ along a, 3.60 along b and 130 along c, with a harmonic mean of 3.51. Their density-of-states mass, with all bands and valleys, is 7.97 mₑ. Two bands meet at the edge, to within 5 meV.", "The remaining notes are on the crystal's structure and ground state.", "The crystal lies 19 meV per atom above another structure of this formula, one built by analogy with a form of RbCeF₄, in space group Pnma."], "on_the_method": {"known_error": "We have no test on bands as narrow as its holes', whose masses depend strongly on the functional, and whose real carriers often hop as small polarons."}}, "run_times": {"this_property": ["r²SCAN single point with band energies, 2 runs (12 atoms, 54 k-points): 10 s (bands at 2 k-points) and 15 s (bands at 54 k-points) on 4 vCPUs (Intel Xeon).", "r²SCAN single point with band energies, 5 runs (12 atoms, 54 k-points): from 6 s (bands at 158 k-points) to 18 s (bands at 320 k-points) on 16 vCPUs (Intel Xeon), summing to 63 s.", "BoltzTraP2, band interpolation and Boltzmann transport (12 atoms, 4 bands, 703 irreducible k-points): 19 s on 4 vCPUs (AMD EPYC).", "Together these used 20 vCPU-minutes."]}}